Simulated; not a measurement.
{"formula": "Ba(OH)2·H2O", "space_group": "Pmc2_1", "property": "surface energy and band edges", "of": {"face": "(0 1 0)", "termination": "OH, with 2 H at 0.66 Å beneath it as cut"}, "method": {"name": "r²SCAN+rVV10 on a slab, with HSE06 for the band edges that are marked so", "program": "dft", "known_error": "In our tests on ten faces, ionisation energies were on average 0.4 eV off in HSE06 and 0.8 in r²SCAN, and up to 1.1 and 1.7 too low (MgO), and seven faces' affinities 0.3 and 0.4 eV off on average, and up to 0.9 and 1.2; the surface energy is untested."}, "notes": ["Layers, chains or molecules can stay where the learned potential left them, with forces under the limit, so the outer atoms' moves are unsure.", "The cut breaks only hydrogen bonds, 22.6 H···O (1.63 to 2.23 Å) per nm², for the two new faces together.", "The slab is bare and stoichiometric. A learned potential (PET-OMat) chose its cut and starting positions, from which r²SCAN+rVV10 relaxed it, with its middle held. A reconstruction may have been missed.", "The remaining notes are on the crystal's structure and ground state.", "The gap in r²SCAN+rVV10 is typically 20 to 30% too narrow, by our tests."], "structure": {"cell": {"a": 3.914, "b": 6.259, "c": 6.77}, "sites": [["Ba", "2a", 0, 0.1503, 0], ["O", "2a", 0, 0.2925, 0.3934], ["O", "2b", 0.5, 0.0613, 0.7176], ["O", "2b", 0.5, 0.4717, 0.0336], ["H", "2b", 0.5, 0.1916, 0.6407], ["H", "2b", 0.5, 0.4843, 0.1759], ["H", "4c", 0.2004, 0.3732, 0.448]], "relaxed_in": "r²SCAN+rVV10", "starting_structure": "a calculated one from the Materials Project", "slab": {"atoms": 48, "thickness_A": 18.8, "surface_cell": {"a": 3.91, "b": 6.77, "gamma": 90.0}}}, "values": {"surface_energy_J_per_m2": 0.36, "cleavage_energy_meV_per_A2": 45.0, "ionisation_energy_eV": 5.81, "electron_affinity_eV": 0.9, "ionisation_energy_hse06_eV": 6.6, "electron_affinity_hse06_eV": 0.44, "gap_at_face_eV": 4.91, "tensile_surface_stress_averaged_over_directions_N_per_m": 0.4, "outer_atoms_move_out_from_slab_middle_A": {"O": -0.4, "H": 0.48}}, "ground_state": {"method": "r²SCAN+rVV10", "program": "dft", "energy_above_hull_meV_per_atom": 0, "magnetic_order": "none"}, "run_times": {"this_property": ["The learned potential PET-OMat, first guess at the structure, which DFT may not use (16 atoms): 13 s on 4 vCPUs (AMD EPYC).", "The learned potential PET-OMat, screening and relaxations of candidate slabs, 5 runs (at most 128 atoms): from 2.9 min (1 face) to 12 min (13 faces) on 16 vCPUs (AMD EPYC), summing to 27 min.", "r²SCAN+rVV10 relaxation in a fixed cell, 10 runs (cell with vacuum): from 15 s (32 atoms, 15 k-points, 6 steps) to 59 s (80 atoms, 6 k-points, 12 steps) on 16 vCPUs (AMD EPYC), summing to 6.7 min.", "r²SCAN+rVV10 single point, 7 runs: from 10 s (16 atoms, 72 k-points) to 25 s (32 atoms, 18 k-points, cell with vacuum) on 4 vCPUs (AMD EPYC), summing to 98 s.", "r²SCAN+rVV10 single point, 19 runs: from 10 s (64 atoms, 4 k-points, cell with vacuum) to 1.9 min (80 atoms, 84 k-points, cell with vacuum) on 16 vCPUs, summing to 9.7 min.", "r²SCAN+rVV10 single point with band energies, 5 runs (cell with vacuum): from 30 s (48 atoms, 18 k-points, bands at 26 k-points) to 99 s (128 atoms, 6 k-points, bands at 14 k-points) on 16 vCPUs (AMD EPYC), summing to 5.3 min.", "r²SCAN+rVV10 single point with band energies, 2 runs (16 atoms, bands at 1 k-point): 9 s (45 k-points) and 9 s (54 k-points) on 4 vCPUs (AMD EPYC).", "HSE06 single point with band energies (16 atoms, 45 k-points, bands at 3 k-points): 18 s on 16 vCPUs (AMD EPYC).", "HSE06 single point, 5 runs (cell with vacuum): from 25 s (32 atoms, 8 k-points) to 60 s (80 atoms, 4 k-points) on 16 vCPUs (AMD EPYC), summing to 3.7 min.", "Together these used 14 vCPU-hours.", "These runs were for 7 cuts of its faces together."]}}